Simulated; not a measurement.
{"formula": "CdAlAsSe", "space_group": "R3m", "property": "quasiparticle band gap", "method": {"name": "G₀W₀ from r²SCAN, without phonons or spin–orbit coupling, but for the values that name the coupling", "program": "dft", "known_error": "In our tests on 44 semiconductors without heavy atoms, none an oxide, G₀W₀ from r²SCAN missed the measured band gap by 0.15 eV on average, and was more often too wide."}, "notes": ["For the gap with spin–orbit coupling, each band edge is moved as the coupling moves it in r²SCAN.", "The DFT code gives the quasiparticle levels, and our own scripts extrapolate them in plane waves and k-points and interpolate them onto a denser mesh of k-points."], "values": {"band_gap_eV": 2.33, "gap_type": "direct", "valence_top_at": "Γ", "conduction_bottom_at": "Γ", "least_direct_gap_eV": 2.33, "numerical_error_eV": 0.07, "quasiparticle_weight_at_valence_top": 0.77, "quasiparticle_weight_at_conduction_bottom": 0.8, "gap_between_the_same_states_in_r²SCAN_eV": 1.67, "gap_between_the_same_states_with_bare_exchange_eV": 7.3, "band_gap_with_spin_orbit_eV": 2.22, "least_direct_gap_with_spin_orbit_eV": 2.22}, "structure": {"cell": {"a": 4.104, "c": 20.663}, "sites": [["Cd", "3a", 0, 0, 0], ["Al", "3a", 0, 0, 0.4935], ["As", "3a", 0, 0, 0.1254], ["Se", "3a", 0, 0, 0.6105]], "relaxed_in": "r²SCAN+rVV10", "starting_structure": "a calculated one, made by putting other elements into a structure from the Materials Project or the Crystallography Open Database and relaxing it with the learned potential PET-OMat"}, "ground_state": {"method": "r²SCAN+rVV10", "program": "dft", "energy_above_hull_meV_per_atom": 11, "band_gap_eV": 1.62, "magnetic_order": "none"}, "notes_on_the_results": {"notes": ["G₀W₀ starts from r²SCAN without rVV10, whose gap on this structure is 1.67 eV.", "On 64 k-points, with the screening and the empty bands cut off at 100 eV, G₀W₀'s gap is an unconverged 2.23 eV. Extrapolating the mesh, from 32 and 64 points, changes that by +0.06 eV. Extrapolating the basis, by runs with harder PAW files and cutoffs of up to 400 eV on a coarser mesh, and by a remainder that is fitted to higher cutoffs in small cells, changes it by +0.04 eV. The numerical error is about ±0.07 eV, mostly from the k-mesh."]}, "run_times": {"this_property": ["G₀W₀@r²SCAN quasiparticle energies with their ground state, 6 runs (4 atoms): from 8 s (4 k-points, 255 bands, 100 eV screening cutoff) to 42 s (4 k-points, 1,856 bands, 400 eV screening cutoff) on 4 vCPUs (Intel Xeon), summing to 2.0 min.", "r²SCAN+rVV10 single point with band energies (4 atoms, 108 k-points, bands at 10 k-points): 6 s on 4 vCPUs (Intel Xeon 6975P-C).", "r²SCAN single point, 2 runs (4 atoms): 6 s (108 k-points) and 7 s (400 k-points) on 4 vCPUs (Intel Xeon 6975P-C).", "r²SCAN single point with band energies, 2 runs (4 atoms, 108 k-points): 4 s (bands at 3 k-points) and 10 s (bands at 68 k-points) on 4 vCPUs (Intel Xeon).", "r²SCAN+SOC single point with band energies (4 atoms, 108 k-points, with a search for the band edges over many further k-points): 18 s on 4 vCPUs (Intel Xeon 6975P-C).", "Together these used 11 vCPU-minutes."]}}